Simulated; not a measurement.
{"formula": "Y2GeO5", "space_group": "P2_1/c", "property": "electronic permittivity and Born charges", "method": {"name": "HSE06 perturbation theory, with the ions held, on the structure from r²SCAN", "program": "dft", "known_error": "In our tests of HSE06 on 19 crystals without moments, the electronic permittivity was typically 2% from the measured one, and at worst 35% too low."}, "notes": ["The indices and the reflectance, at normal incidence, hold well below the gap and above the vibrations, and the polarisability is by Clausius and Mossotti's relation. A single permittivity is a mean over directions, and the single index and the reflectance follow from the mean electronic permittivity. The principal indices are listed lowest first, and the birefringence is their spread.", "Tensors have x along a and y in the plane of a and b, and a Born tensor is that of the atom at its site's listed position, with a row for each direction of the field. An element's sites are numbered in the structure's order.", "The structure's stability wasn't tested in HSE06.", "The remaining notes are on the crystal's structure and ground state.", "The gap in r²SCAN is typically 20 to 30% too narrow, by our tests."], "structure": {"cell": {"a": 9.33, "b": 6.914, "c": 6.77, "beta": 99.67}, "sites": [["Y", "4e", 0.0303, 0.1193, 0.2299], ["Y", "4e", 0.3496, 0.142, 0.9911], ["Ge", "4e", 0.2993, 0.6009, 0.9911], ["O", "4e", 0.105, 0.1206, 0.918], ["O", "4e", 0.1092, 0.6462, 0.9743], ["O", "4e", 0.2817, 0.0673, 0.2877], ["O", "4e", 0.3617, 0.0717, 0.6724], ["O", "4e", 0.4017, 0.691, 0.4921]], "relaxed_in": "r²SCAN", "starting_structure": "a calculated one from the Alexandria database"}, "values": {"electronic_permittivity": 3.43, "refractive_index": 1.85, "principal_refractive_indices": [1.825, 1.855, 1.875], "birefringence": 0.05, "reflectance_below_the_gap": 0.089, "electronic_polarisability_Å3_per_formula_unit": 11.5, "electronic_permittivity_tensor": [[3.38, 0, 0.05], [0, 3.51, 0], [0.05, 0, 3.39]], "born_charges_e": [{"site": "Y1", "mean": 3.61, "tensor": [[3.22, -0.07, 0.16], [0.15, 3.76, 0.22], [0.11, 0.27, 3.86]]}, {"site": "Y2", "mean": 3.87, "tensor": [[4.0, -0.08, -0.13], [0.03, 3.74, 0.15], [-0.18, 0.08, 3.87]]}, {"site": "Ge", "mean": 3.28, "tensor": [[3.25, 0.34, 0.2], [0.14, 3.62, 0.05], [0.29, 0.09, 2.97]]}, {"site": "O1", "mean": -2.42, "tensor": [[-2.4, -0.22, -0.19], [-0.32, -2.43, 0.06], [-0.14, 0.07, -2.44]]}, {"site": "O2", "mean": -2.05, "tensor": [[-2.36, 0.22, -0.13], [0.4, -1.89, 0.04], [-0.01, -0.01, -1.89]]}, {"site": "O3", "mean": -2.1, "tensor": [[-1.88, -0.05, 0.15], [-0.05, -1.95, 0.31], [0.07, 0.51, -2.48]]}, {"site": "O4", "mean": -2.08, "tensor": [[-1.39, -0.04, 0.02], [-0.01, -2.2, -0.2], [0.01, -0.37, -2.64]]}, {"site": "O5", "mean": -2.11, "tensor": [[-2.44, 0.5, -0.08], [0.49, -2.64, 0], [-0.14, 0.01, -1.26]]}]}, "measured": ["Measured on Y2GeO5 (phase not stated): refractive index 1.848."], "ground_state": {"method": "r²SCAN", "program": "dft", "energy_above_hull_meV_per_atom": 0, "magnetic_order": "none"}, "run_times": {"this_property": ["HSE06 single point (32 atoms, 8 k-points): 19 s on 16 vCPUs (AMD EPYC).", "HSE06 DFPT permittivity and Born charges with their ground state (32 atoms, 8 k-points, further k-points of its own for the field's response): 1.7 min on 16 vCPUs (AMD EPYC).", "Together these used 32 vCPU-minutes."]}}